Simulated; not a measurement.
{"formula": "ErPdBi", "space_group": "F-43m", "property": "relaxed structure and ground state", "method": {"name": "PBEsol", "program": "our DFT code", "in_general": "The crystal is relaxed with density functional theory in our DFT code, a plane-wave PAW code, using PBEsol, a GGA functional, with spin. DFT starts from a learned potential's guess (PET-MAD or PET-OMat) where that lies near the starting structure, and from the starting structure too where the guess goes far. A few collinear magnetic orders are tried wherever a moment survives, and the relaxation keeps the starting symmetry unless such an order lowers it. All this is at 0 K, for perfectly ordered crystals, without zero-point energy, spin–orbit coupling, a Hubbard U or long-range dispersion forces.", "caveats": ["Holding 4f in the core can leave false steps in formation energy against La and Lu, which keep it in the valence. We haven't measured them in PBEsol. A frozen 4f shell overstates the lanthanides' contraction. In our r²SCAN tests against measured cells, insulators' volumes were typically 2% too large with Pr or Nd and 1 to 2% too small with Dy to Tm, against 0.5% too large with Y, La or Lu.", "Our PAW files hold the 4f electrons of Er in the core, as those of a trivalent ion, so its 4f moments and levels are left out unless a method treats that shell by name."]}, "notes": ["Er is calculated as trivalent, with its 4f electrons held in the core, so their moment and levels are left out. Its PAW file is pslibrary's, regenerated by Quantum ESPRESSO 7.5's atomic code with an added f projector that was set by agreement with VASP.", "Holding 4f in the core can leave false steps in formation energy against La and Lu, which keep it in the valence. We haven't measured them in PBEsol. A frozen 4f shell overstates the lanthanides' contraction. In our r²SCAN tests against measured cells, insulators' volumes were typically 2% too large with Pr or Nd and 1 to 2% too small with Dy to Tm, against 0.5% too large with Y, La or Lu."], "values": {"volume_Å3_per_atom": 23.77, "density_g_per_cm3": 11.24, "formation_energy_eV_per_atom": -0.965, "band_gap_eV": 0.0, "magnetic_order_without_4f_moments": "none"}, "structure": {"cell": {"a": 6.582}, "sites": [["Er", "4a", 0, 0, 0], ["Pd", "4c", 0.25, 0.25, 0.25], ["Bi", "4b", 0.5, 0.5, 0.5]], "relaxed_in": "PBEsol", "starting_structure": "a calculated one from the Materials Project", "before_relaxation": {"space_group": "F-43m", "cell": {"a": 6.642}, "sites": [["Er", "4a", 0, 0, 0], ["Pd", "4c", 0.25, 0.25, 0.25], ["Bi", "4b", 0.5, 0.5, 0.5]]}}, "notes_on_the_results": {"notes": ["Relaxed ErPdBi: space group F-43m, 3 atoms in the primitive cell, 23.77 Å³ per atom, 11.24 g/cm³", "Neighbours: Er has 4 Pd at 2.85 Å and 6 Bi at 3.29 Å. Pd has 4 Bi at 2.85 Å and 4 Er at 2.85 Å. Bi has 4 Pd at 2.85 Å and 6 Er at 3.29 Å.", "Formation energy: −0.965 eV per atom, from hcp Er (space group P6_3/mmc), fcc Pd (space group Fm-3m) and rhombohedral Bi (space group R-3m).", "Magnetism: no moments. No lower state came from starting with parallel spins. Er's 4f moment is left out, since its 4f electrons are held in the core.", "Band gap (PBEsol): none, or under 0.05 eV, as the valence and conduction bands touch or nearly do. The density of states at the Fermi level, averaged over about 0.1 eV, is under 0.02 per eV per atom."]}, "run_times": {"this_calculation": ["The learned potential PET-OMat, first guess at the structure, which DFT may not use (3 atoms): 15 s on 4 vCPUs (AMD EPYC).", "Our DFT code, PBEsol single point, 4 runs (3 atoms): from 3 s (432 k-points, light settings) to 5 s (432 k-points, spin-polarised, light settings) on 4 vCPUs (Intel Xeon), summing to 16 s.", "Our DFT code, PBEsol relaxation, 2 runs (3 atoms): 14 s (8×8×8 k-mesh, 7 steps) and 15 s (14×14×14 k-mesh, 2 steps) on 4 vCPUs (Intel Xeon).", "Our DFT code, PBEsol single point with band energies, 3 runs (3 atoms, 9×9×9 k-mesh): from 4 s (bands at 2 k-points) to 14 s (bands at 332 k-points) on 4 vCPUs (Intel Xeon), summing to 26 s.", "Together these used 5.7 vCPU-minutes."]}}